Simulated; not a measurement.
{"formula": "SbSeI", "space_group": "Pnma", "property": "the band gap in LAK, TASK, mTASK or HLE17, semilocal stand-ins for a hybrid", "method": {"name": "a meta-GGA made for gaps, starting from the crystal as relaxed in r²SCAN+rVV10", "program": "VASP 6.6.1", "settings": {"functional": "HLE17"}, "run_in": "HLE17", "in_general": "Each meta-GGA is self-consistent on the ground state's structure and magnetic order, without spin–orbit coupling. In our tests against measured gaps, mean errors for s–p semiconductors and wide-gap insulators were: TASK +0.1 and −0.5 eV, mTASK +0.4 and +0.5, LAK −0.2 and −2.4, HLE17 −0.3 and −1.7, and r²SCAN −0.6 and −2.5. All were low for oxides with empty d shells, and TASK averaged −0.7 in oxides and fluorides. VASP gives the levels, and our own scripts find the band edges. Any check in GPAW calls Libxc through a wrapper of our own for LAK and HLE17, and makes some of its PAW files afresh.", "caveats": ["HLE17's authors scaled its exchange and correlation empirically, partly to match semiconductors' measured band gaps, and this crystal may have been among those used."]}, "structure": {"cell": {"a": 8.835, "b": 4.141, "c": 10.497}, "sites": [["Sb", "4c", 0.1154, 0.25, 0.1293], ["Se", "4c", 0.3357, 0.25, 0.4537], ["I", "4c", 0.015, 0.25, 0.6741]], "relaxed_in": "r²SCAN+rVV10", "starting_structure": "a measured one from the Crystallography Open Database"}, "values": {"band_gap_in_HLE17_in_eV": 1.69, "excess_of_the_least_direct_gap_over_the_band_gap_in_HLE17_in_eV": 0.05}, "notes_on_the_results": {"notes": ["Band gap in HLE17, by VASP, on the structure that r²SCAN+rVV10 gave: 1.69 eV, indirect, from a point near k = (0, 0, 0.44) to the zone-boundary point k = (0.5, 0, 0.5). The least direct gap is 1.75 eV, at a point near k = (0.29, 0, 0.37). Here k is in the reciprocal axes of the conventional cell.", "Band gap in r²SCAN+rVV10 itself, by our DFT code in the ground state: 1.62 eV, indirect, from a point near k = (0, 0, 0.43) to a point near k = (0.37, 0, 0.43)."]}, "run_times": {"this_calculation": ["VASP, HLE17 ground state and band-edge search (12 atoms, 36 k-points): 7.1 min on 16 vCPUs (AMD EPYC)."]}}